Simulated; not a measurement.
{"material": "A free film of tetragonal (P4₂/nmc) ZrO2 with (101) faces, 5 layers of cations thick, at its crystal's own lattice, with 4 × (O replaced by 2 F) on each face of the cell", "series": ["A free film of tetragonal (P4₂/nmc) ZrO2 with (101) faces, 5 layers of cations thick, at its crystal's own lattice, with both faces ended alike. What changes is the ending.", "A free film of a compound in the phase tetragonal (P4₂/nmc) with (101) faces, 5 layers of cations thick, at its crystal's own lattice, with 4 × (O replaced by 2 F) on each face of the cell. What changes is the compound.", "A free film of ZrO2 with faces that come from the fluorite cube's {111}, 5 layers of cations thick, at its crystal's own lattice, with 4 × (O replaced by 2 F) on each face of the cell. What changes is the phase and its face.", "A free film of tetragonal (P4₂/nmc) ZrO2 with (101) faces, 5 layers of cations thick, at its crystal's own lattice, with n × (O replaced by 2 F) on each face of the cell. What changes is the number n.", "A free film of tetragonal (P4₂/nmc) ZrO2 with (101) faces, at its crystal's own lattice, with 4 × (O replaced by 2 F) on each face of the cell. What changes is the thickness."], "method": "Plane-wave PAW DFT in VASP 6.6.1, with static nuclei and a 600 eV cutoff, on a neutral periodic film of Zr20O32F16 with 14 Å of vacuum and a dipole correction. It was cut from the crystal's r²SCAN+rVV10 structure (indexed on a cell of 3.595, 3.595 and 5.204 Å at 90.0°, 90.0° and 90.0°), with a face of 7.189 × 7.275 Å at 60.4°. Energies are on a 1×2 k-mesh that is shifted off Γ. Levels are on a 2×2 one with Γ, which can miss a band's edge, and so are HSE06's energies, as differences from r²SCAN+rVV10's. One-shot HSE06 is HSE06's energy and levels on r²SCAN+rVV10's orbitals, without self-consistency. There is no vibrational energy, substrate or electrode. The learned potential PET-MAD, with an electrostatic term of ours, relaxed 1550 arrangements of a face on 3 cuts of the crystal, with the inside held, and then 118 whole films. It also relaxed 43 starts made from the forms that like films take at another thickness or strain, in a smaller cell or in a like compound. With steps from PET-MAD, r²SCAN+rVV10 relaxed 13 structures, and this is the lowest that keeps the phase. The others ended +0.01, +0.12, +0.12, +0.41, +0.64, +0.72, +0.81, +0.84, +0.93, +0.94, +1.11 and +1.18 eV from it. One that only DFT keeps may have little or no barrier against leaving its phase. No larger cell was searched, and no other phase unless this film or a like one fell into it. Every atom was free, with no symmetry. The other functionals' values are single points on that structure and on its crystal's. By our own marks, a film keeps its phase if at most a twentieth of its middle layers' bonds break, as few are new, and as vectors they lie within 0.3 Å of the crystal's on average, and keep 40% of the differences between their lengths. A bond that moves by over 1.2 Å counts as broken.", "known_errors": ["We have no measured energy for this sort of ending.", "The crystals' ionisation energies in HSE06, one-shot or self-consistent, against 9 from photoemission on oxides and GaN: 7% off on average (our mark is 10%), and 3 are too large in size; the changes between them are 71% off (mark 50%), and 24 of 27 go the right way. This missed our marks.", "A search with twice the effort, from another seed, found a lower form, by over 0.02 J/m², in 3 of 34 films with an ending or moved ions that keep their phase. The largest gain was 0.09 J/m², or 8% of their mean surface energy.", "The records give the forms so found, but a film with no such start may have missed as much.", "In PBEsol, Quantum ESPRESSO's energies for each area differ from VASP's by 1.1% on average, in 82 of our bare films.", "On average over the 319 of our bare ZrO2 films that had both, one-shot HSE06 differs from self-consistent HSE06 by 0.2% in the energy for each area, +0.05 eV (+0.6%) in the ionisation energy and +0.12 eV (+2.4%) in the gap."], "doubts": ["It was cut through a plane of cations, which left at least one face grooved or stepped, with its outer plane only partly filled. Its layers here are equal groups of cations in order of their heights as cut, and one may span two planes."], "thickness_at_the_crystal's_density_nm": 1.48, "r²SCAN+rVV10_phase": "Of the 80 bonds that its middle has as cut, it has broken 0, and it has made 0 new. As vectors they lie 0.08 Å from the crystal's, and have 109% of the differences between their lengths. The coordination there is 6.5. So it keeps its phase.", "energies": {"about": "The film's energy over that of its crystal and the gases, for the area of its two faces, so it's their mean. The cell takes up 16 HF and gives off 8 H2O, as free molecules at 0 K.", "surface_energy_J_per_m2": {"r²SCAN+rVV10": -1.143, "r²SCAN": -1.333, "PBEsol": -1.105, "LDA": -1.172, "one-shot HSE06": -1.239}, "the_compound's_usual_phase": "monoclinic (P2₁/c)", "the_film's_energy_over_that_phase's_crystal_and_the_gases_meV_per_cation": {"r²SCAN+rVV10": -263.6, "r²SCAN": -298.5, "PBEsol": -235.0, "LDA": -277.8, "one-shot HSE06": -255.0}, "its_own_crystal's_part_of_that_meV_per_cation": {"r²SCAN+rVV10": 60.9, "r²SCAN": 79.8, "PBEsol": 78.7, "LDA": 54.7, "one-shot HSE06": 96.6}, "coverage": "8.80 × (O replaced by 2 F) per nm²", "energy_of_the_change_from_the_bare_film_eV": {"for": "each (O replaced by 2 F)", "r²SCAN+rVV10": -1.848, "r²SCAN": -1.825, "PBEsol": -1.629, "LDA": -1.833, "one-shot HSE06": -1.702, "methods_agree_on_the_sign": "yes"}}, "r²SCAN+rVV10_stress": {"about": "The film's stress beyond its crystal's, as the mean of its two faces. It's positive where a face would shrink, and x is along the cell's first axis.", "surface_stress_N_per_m": {"xx": -1.45, "yy": -0.47, "xy": -0.24}}, "levels_eV": {"the_top's_vacuum_over_the_bottom's": {"r²SCAN+rVV10": 0.0, "r²SCAN": 0.0, "PBEsol": 0.0, "LDA": 0.0}, "about_the_edges": "Against the vacuum beside each face. The film's own edges are its last filled and first empty levels, wherever in the film they lie. The crystal's edges are those of the bulk, placed by the mean potential at the middle layers' cations, so they leave out surface states and confinement.", "the_film's_own_edges": {"r²SCAN+rVV10": {"top": {"ionisation_energy": 9.0, "electron_affinity": 4.18}, "bottom": {"ionisation_energy": 9.0, "electron_affinity": 4.19}, "gap": 4.81}, "one-shot HSE06": {"top": {"ionisation_energy": 9.74, "electron_affinity": 3.69}, "bottom": {"ionisation_energy": 9.74, "electron_affinity": 3.69}, "gap": 6.05}}, "the_crystal's_edges": {"r²SCAN+rVV10": {"top": {"ionisation_energy": 8.94, "electron_affinity": 4.35}, "bottom": {"ionisation_energy": 8.94, "electron_affinity": 4.35}, "gap": 4.59}, "one-shot HSE06": {"top": {"ionisation_energy": 9.66, "electron_affinity": 3.87}, "bottom": {"ionisation_energy": 9.66, "electron_affinity": 3.87}, "gap": 5.79}}, "change_in_the_crystal's_ionisation_energy_from_the_bare_film_as_the_faces'_mean": {"r²SCAN+rVV10": 1.36, "one-shot HSE06": 1.36, "methods_agree_on_the_sign": "yes"}}, "r²SCAN+rVV10_structure": {"about": "Coordinations are Hoppe's effective ones, with their weighted bond lengths. An anion's charge is Bader's, with its hydrogens'. A face's anions are those down to 1.2 Å under its outer layer of cations.", "space_group_within_0.05_A": "P-1", "its_cut_leaves_two_like_faces": true, "the_crystal": {"coordination": 6.7, "bond_A": 2.156, "bader_charge_e": 2.69, "anions": ["8 O on 4 cations at 2.23 Å, -1.34 e"]}, "layers_of_cations_from_the_top": {"coordination": [6.2, 6.4, 6.5, 6.4, 6.2], "bond_A": [2.087, 2.138, 2.15, 2.138, 2.087], "bader_charge_e": [2.76, 2.69, 2.69, 2.69, 2.76]}, "each_face's_anions_and_any_foreign_ones_inside": {"top": ["2 F on 1 cation at 1.89 Å, -0.66 e", "5 F on 2 cations at 2.14 Å, -0.75 e", "1 F on 3 cations at 2.31 Å, -0.79 e", "2 O on 3 cations at 2.11 Å, -1.31 e", "1 O on 4 cations at 2.22 Å, -1.34 e"], "bottom": ["2 F on 1 cation at 1.89 Å, -0.66 e", "5 F on 2 cations at 2.14 Å, -0.75 e", "1 F on 3 cations at 2.31 Å, -0.79 e", "2 O on 3 cations at 2.11 Å, -1.31 e", "1 O on 4 cations at 2.22 Å, -1.34 e"]}, "cell_A": [[7.189, 0.0, 0.0], [3.595, 6.325, 0.0], [0.0, 0.0, 32.2]], "fractional_positions": {"F": "0.5284 0.1203 0.7828; 0.0221 0.7450 0.7661; 0.1226 0.2905 0.7616; 0.6421 0.7678 0.7357; 0.2410 0.9888 0.7061; 0.7195 0.0581 0.7050; 0.8367 0.3953 0.7000; 0.4435 0.6322 0.6667; 0.1407 0.7007 0.3333; 0.7475 0.9378 0.3000; 0.8643 0.2752 0.2950; 0.3428 0.3440 0.2939; 0.9419 0.5652 0.2642; 0.4614 0.0426 0.2384; 0.5618 0.5882 0.2340; 0.0557 0.2124 0.2172", "Zr": "0.9731 0.5691 0.7299; 0.4332 0.1009 0.7291; 0.2738 0.4356 0.6410; 0.7718 0.9457 0.6383; 0.2734 0.9353 0.6373; 0.7810 0.4225 0.6367; 0.6217 0.7566 0.5473; 0.1241 0.7509 0.5463; 0.1179 0.2602 0.5456; 0.6185 0.2552 0.5453; 0.9652 0.0779 0.4547; 0.4659 0.0728 0.4544; 0.4597 0.5822 0.4537; 0.9622 0.5765 0.4527; 0.8027 0.9105 0.3634; 0.3102 0.3977 0.3628; 0.8118 0.3874 0.3618; 0.3098 0.8976 0.3590; 0.1507 0.2320 0.2709; 0.6109 0.7640 0.2702", "O": "0.2825 0.4004 0.7047; 0.9396 0.6625 0.6691; 0.4542 0.0719 0.6554; 0.9567 0.0827 0.6452; 0.5831 0.3088 0.6196; 0.0936 0.3169 0.6188; 0.6385 0.7261 0.6117; 0.1577 0.7204 0.6105; 0.7712 0.9593 0.5743; 0.2739 0.9654 0.5740; 0.8015 0.3881 0.5655; 0.3019 0.3940 0.5614; 0.9362 0.6209 0.5286; 0.4403 0.6250 0.5273; 0.9754 0.0499 0.5186; 0.4787 0.0493 0.5182; 0.1053 0.2837 0.4818; 0.6087 0.2832 0.4814; 0.1436 0.7081 0.4728; 0.6476 0.7122 0.4714; 0.2819 0.9391 0.4387; 0.7823 0.9450 0.4346; 0.3102 0.3677 0.4261; 0.8128 0.3737 0.4258; 0.4265 0.6126 0.3895; 0.9457 0.6071 0.3883; 0.4901 0.0162 0.3812; 0.0006 0.0242 0.3804; 0.6270 0.2503 0.3548; 0.1295 0.2612 0.3446; 0.6447 0.6708 0.3309; 0.3015 0.9327 0.2954"}}, "notes_on_the_results": {"doubts": ["It lies on another cut of the crystal than the one that breaks the fewest bonds, on which it ended higher or left its phase. Like films may lie on either cut, and a difference between them can be mainly due to that.", "The bare film that its change counts from lies on another cut of the crystal, so that change includes rearranging the film from one cut to the other."]}, "run_times": ["a crystal's r²SCAN+rVV10 relaxation in VASP, with steps from PET-MAD, 2 runs (12 atoms): 274 to 305 s each on 16 vCPUs (AMD EPYC).", "a search of the faces with the learned potential PET-MAD, 7 runs (60 to 68 atoms): 182 to 523 s each on 16 vCPUs (AMD EPYC, Intel Xeon).", "a film's r²SCAN+rVV10 relaxation in VASP, with steps from PET-MAD, 16 runs (60 to 68 atoms): 754 to 2,121 s each on 16 vCPUs (AMD EPYC, Intel Xeon).", "relaxations with the learned potential PET-MAD, 11 runs (60 to 68 atoms): 51 to 160 s each on 8 vCPUs (AMD EPYC, Intel Xeon).", "a film's single points in VASP, in r²SCAN+rVV10, r²SCAN, PBEsol and the LDA, with Bader's charges by critic2, 2 runs (60 to 68 atoms): 1,473 to 2,266 s each on 16 vCPUs (AMD EPYC).", "a film's one-shot HSE06 single point in VASP, after one in r²SCAN+rVV10 (68 atoms): 1,130 s on 32 vCPUs (AMD EPYC).", "a crystal's single points in VASP, in r²SCAN+rVV10, r²SCAN, PBEsol and the LDA, with Bader's charges by critic2 (12 atoms): 263 s on 8 vCPUs (AMD EPYC).", "a crystal's one-shot HSE06 single point in VASP, after one in r²SCAN+rVV10, 3 runs (12 atoms): 183 to 312 s each on 8 vCPUs (AMD EPYC).", "a crystal's single points in VASP, in r²SCAN+rVV10, r²SCAN, PBEsol and the LDA, with Bader's charges by critic2, 2 runs (12 atoms): 155 to 179 s each on 16 vCPUs (AMD EPYC).", "a film's one-shot HSE06 single point in VASP, after one in r²SCAN+rVV10 (60 atoms): 1,284 s on 16 vCPUs (AMD EPYC).", "a molecule's r²SCAN+rVV10 relaxation in VASP, and its single points in the other functionals, 2 runs (2 to 3 atoms): 457 to 496 s each on 16 vCPUs (AMD EPYC)."]}